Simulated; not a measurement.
{"formula": "Ba4In2Te2Se5", "space_group": "P4/mbm", "property": "phonon spectrum", "method": {"name": "harmonic phonons by finite displacements in r²SCAN+rVV10", "program": "The DFT code for the forces and phonopy 4.13 for the interpolation, with our own scripts for the force constants and sums", "known_error": "In our tests of r²SCAN on insulators without moments, the highest optical frequency at Γ, without any longitudinal shift, was typically 1.3% from the measured one (91 crystals) and the entropy at 298 K 1.2% (62), with nine in ten within about 6 and 4%, but one soft polar mode was 30% too low."}, "notes": ["The force constants are from frozen waves at 6 distinct wavevectors, on a superlattice that is at least 17 Å across.", "The LO–TO splitting is from Born charges and ε∞ found by perturbation theory with r²SCAN.", "The sums over the modes are given whether or not the crystal survives to each temperature, and leave out anharmonicity and thermal expansion.", "An instability between the calculated wavevectors could be missed, as could a weak one to a uniform strain.", "The Debye temperature is that of a Debye spectrum with the same mean frequency, and can lie far from the usual one, which rests on the sound waves.", "The dispersion's lines are in the reciprocal axes of the conventional cell, and run from Γ up to the wave that doubles the primitive cell. A point with * is interpolated, which is least sure for the lowest branches, and can make a real mode imaginary. At ζ = 0 the longitudinal modes have their shift for that direction.", "The values leave out spin–orbit coupling.", "The remaining notes are on the crystal's structure and ground state.", "The gap in r²SCAN+rVV10 is typically 20 to 30% too narrow, by our tests.", "With spin–orbit coupling a gap in r²SCAN+rVV10 is usually too narrow, so it needn't be nearer the real one than the gap without."], "caution": "The crystal's structure or ground state is in some doubt; see the notes after the results.", "values": {"has_imaginary_modes": false, "highest_frequency_cm-1": 242, "optical_frequencies_at_gamma_cm-1": [44, 44, 45, 45, 49, 49, 54, 56, 56, 58, 59, 60, 60, 62, 64, 64, 65, 67, 67, 68, 68, 71, 76, 76, 77, 77, 78, 79, 85, 85, 86, 86, 88, 89, 90, 93, 96, 98, 98, 101, 102, 102, 103, 103, 104, 104, 105, 108, 110, 110, 112, 117, 119, 128, 132, 132, 137, 138, 138, 138, 140, 140, 149, 157, 162, 175, 175, 216, 216, 220, 221, 222, 222, 232, 241], "frequencies_at_zone_boundary_cm-1": {"Z": [19, 19, 33, 33, 46, 47, 47, 49, 49, 52, 54, 55, 55, 58, 62, 62, 64, 65, 66, 66, 66, 68, 68, 70, 70, 73, 73, 75, 76, 77, 77, 80, 85, 85, 87, 87, 90, 91, 92, 96, 96, 99, 101, 104, 104, 105, 106, 106, 106, 107, 107, 107, 111, 113, 116, 118, 132, 132, 137, 138, 138, 141, 141, 145, 145, 152, 158, 161, 175, 175, 217, 217, 222, 222, 223, 229, 237, 242], "X": [33, 33, 34, 34, 48, 48, 48, 48, 54, 54, 58, 58, 59, 59, 59, 59, 59, 59, 62, 62, 64, 64, 69, 69, 74, 74, 77, 77, 80, 80, 80, 80, 83, 83, 89, 89, 93, 93, 94, 94, 96, 96, 98, 98, 99, 99, 100, 100, 106, 106, 109, 109, 118, 118, 119, 119, 132, 132, 137, 137, 141, 141, 143, 143, 143, 143, 159, 159, 177, 177, 216, 216, 220, 220, 227, 227, 235, 235], "R": [36, 36, 39, 39, 42, 42, 46, 46, 55, 55, 58, 58, 58, 58, 58, 58, 64, 64, 64, 64, 67, 67, 71, 71, 72, 72, 75, 75, 76, 76, 79, 79, 86, 86, 86, 86, 92, 92, 92, 92, 96, 96, 98, 98, 98, 98, 106, 106, 107, 107, 109, 109, 114, 114, 119, 119, 136, 136, 138, 138, 138, 138, 141, 141, 145, 145, 159, 159, 177, 177, 217, 217, 222, 222, 228, 228, 233, 233], "M": [42, 42, 43, 43, 45, 45, 45, 45, 50, 50, 51, 51, 55, 55, 62, 62, 63, 63, 63, 63, 64, 64, 68, 68, 72, 72, 74, 74, 80, 80, 82, 82, 85, 85, 92, 92, 94, 94, 96, 96, 98, 98, 99, 99, 101, 101, 101, 101, 105, 105, 106, 106, 115, 115, 120, 120, 132, 132, 136, 136, 141, 141, 142, 142, 143, 143, 161, 161, 176, 176, 216, 216, 220, 220, 225, 225, 236, 236], "A": [42, 42, 45, 45, 45, 45, 50, 50, 50, 50, 52, 52, 55, 55, 57, 57, 63, 63, 64, 64, 64, 64, 67, 67, 67, 67, 69, 69, 80, 80, 84, 84, 85, 85, 94, 94, 96, 96, 97, 97, 97, 97, 100, 100, 101, 101, 103, 103, 104, 104, 108, 108, 110, 110, 118, 118, 134, 134, 136, 136, 137, 137, 141, 141, 148, 148, 159, 159, 176, 176, 216, 216, 224, 224, 225, 225, 233, 233]}, "dispersion_cm-1": {"(ζ, 0, 0)": {"ζ = 0": [0, 0, 0, 44, 44, 45, 45, 49, 49, 54, 56, 56, 58, 59, 60, 60, 62, 64, 65, 66, 67, 67, 68, 68, 71, 76, 76, 77, 77, 78, 79, 85, 85, 86, 88, 88, 89, 90, 93, 96, 98, 101, 102, 102, 103, 103, 104, 104, 104, 105, 108, 110, 112, 117, 119, 122, 128, 132, 136, 137, 138, 138, 140, 140, 148, 149, 157, 162, 175, 180, 216, 216, 220, 221, 222, 232, 232, 241], "ζ = 1/4*": [16, 19, 29, 43, 44, 48, 48, 49, 50, 52, 56, 56, 57, 58, 60, 61, 61, 62, 63, 65, 66, 68, 69, 69, 71, 75, 77, 78, 78, 78, 82, 83, 83, 85, 86, 90, 91, 91, 95, 95, 95, 97, 98, 100, 101, 102, 102, 104, 106, 107, 109, 113, 114, 114, 118, 121, 129, 135, 136, 136, 139, 140, 140, 141, 147, 148, 158, 161, 176, 179, 216, 216, 220, 220, 224, 230, 232, 239], "ζ = 1/2": [33, 33, 34, 34, 48, 48, 48, 48, 54, 54, 58, 58, 59, 59, 59, 59, 59, 59, 62, 62, 64, 64, 69, 69, 74, 74, 77, 77, 80, 80, 80, 80, 83, 83, 89, 89, 93, 93, 94, 94, 96, 96, 98, 98, 99, 99, 100, 100, 106, 106, 109, 109, 118, 118, 119, 119, 132, 132, 137, 137, 141, 141, 143, 143, 143, 143, 159, 159, 177, 177, 216, 216, 220, 220, 227, 227, 235, 235]}, "(ζ, ζ, 0)": {"ζ = 0": [0, 0, 0, 44, 44, 45, 45, 49, 49, 54, 56, 56, 58, 59, 60, 60, 62, 64, 65, 66, 67, 67, 68, 68, 71, 76, 76, 77, 77, 78, 79, 85, 85, 86, 88, 88, 89, 90, 93, 96, 98, 101, 102, 102, 103, 103, 104, 104, 104, 105, 108, 110, 112, 117, 119, 122, 128, 132, 136, 137, 138, 138, 140, 140, 148, 149, 157, 162, 175, 180, 216, 216, 220, 221, 222, 232, 232, 241], "ζ = 1/4*": [21, 24, 41, 43, 47, 47, 48, 48, 51, 54, 55, 55, 56, 58, 59, 59, 59, 62, 63, 64, 66, 66, 69, 69, 70, 73, 76, 77, 78, 79, 82, 83, 84, 86, 88, 92, 92, 93, 93, 94, 96, 96, 98, 100, 100, 102, 102, 103, 107, 108, 108, 109, 114, 116, 118, 121, 130, 134, 134, 138, 139, 140, 141, 141, 146, 146, 158, 161, 176, 178, 216, 216, 220, 220, 224, 229, 234, 238], "ζ = 1/2": [42, 42, 43, 43, 45, 45, 45, 45, 50, 50, 51, 51, 55, 55, 62, 62, 63, 63, 63, 63, 64, 64, 68, 68, 72, 72, 74, 74, 80, 80, 82, 82, 85, 85, 92, 92, 94, 94, 96, 96, 98, 98, 99, 99, 101, 101, 101, 101, 105, 105, 106, 106, 115, 115, 120, 120, 132, 132, 136, 136, 141, 141, 142, 142, 143, 143, 161, 161, 176, 176, 216, 216, 220, 220, 225, 225, 236, 236]}, "(0, 0, ζ)": {"ζ = 0": [0, 0, 0, 44, 44, 45, 45, 49, 49, 54, 56, 56, 58, 59, 60, 60, 64, 64, 64, 65, 67, 67, 68, 68, 71, 76, 76, 77, 77, 78, 79, 85, 85, 86, 86, 88, 89, 90, 93, 98, 98, 98, 101, 102, 102, 103, 104, 104, 105, 108, 110, 110, 110, 112, 117, 119, 132, 132, 137, 138, 138, 138, 140, 140, 147, 153, 157, 162, 175, 175, 216, 216, 220, 222, 222, 232, 239, 241], "ζ = 1/4*": [12, 12, 26, 38, 38, 47, 47, 49, 49, 54, 55, 55, 59, 60, 61, 61, 64, 65, 65, 65, 68, 68, 69, 69, 69, 74, 75, 75, 76, 77, 79, 82, 85, 85, 87, 87, 90, 90, 92, 97, 97, 99, 101, 103, 103, 105, 105, 105, 106, 108, 109, 109, 110, 111, 117, 117, 132, 132, 137, 138, 138, 140, 140, 142, 146, 153, 159, 160, 175, 175, 216, 216, 221, 222, 222, 231, 238, 241], "ζ = 1/2": [19, 19, 33, 33, 46, 47, 47, 49, 49, 52, 54, 55, 55, 58, 62, 62, 64, 65, 66, 66, 66, 68, 68, 70, 70, 73, 73, 75, 76, 77, 77, 80, 85, 85, 87, 87, 90, 91, 92, 96, 96, 99, 101, 104, 104, 105, 106, 106, 106, 107, 107, 107, 111, 113, 116, 118, 132, 132, 137, 138, 138, 141, 141, 145, 145, 152, 158, 161, 175, 175, 217, 217, 222, 222, 223, 229, 237, 242]}}, "density_of_states": {"bin_width_cm-1": 20, "percent_of_modes": [0, 3, 15, 19, 18, 15, 7, 8, 3, 0, 3, 7, 0]}, "mean_frequency_cm-1": 105, "mean_frequency_by_element_cm-1": {"Ba": 81, "In": 125, "Te": 92, "Se": 121}, "debye_temperature_of_the_mean_frequency_K": 201, "widest_gap_cm-1": 36, "branch_groups": [{"branches": 68, "range_cm-1": [0, 162], "kinetic_energy_percent": {"Se": 36, "Ba": 35, "Te": 16, "In": 12}}, {"branches": 2, "range_cm-1": [175, 180], "kinetic_energy_percent": {"In": 52, "Te": 43}}, {"branches": 8, "range_cm-1": [216, 242], "kinetic_energy_percent": {"Se": 67, "In": 32}}], "zero_point_energy_meV_per_atom": 19.5, "vibrational_free_energy_meV_per_atom": {"50 K": 18, "100 K": 10, "200 K": -19, "298 K": -61, "600 K": -233, "1000 K": -520}, "vibrational_entropy_J_per_K_mol_atoms": {"50 K": 8.5, "100 K": 20.4, "200 K": 35.8, "298 K": 45.3, "600 K": 62.5, "1000 K": 75.2}, "isochoric_heat_capacity_J_per_K_mol_atoms": {"50 K": 13.4, "100 K": 20.3, "200 K": 23.6, "298 K": 24.3, "600 K": 24.8, "1000 K": 24.9}, "isochoric_specific_heat_at_298_K_J_per_g_K": 0.221, "mean_on_site_force_constant_N_per_m": {"Ba": 59, "In": 136, "Te": 79, "Se": 83}, "rms_displacement_along_one_axis_at_298_K_Å": {"Ba": 0.115, "In": 0.113, "Te": 0.121, "Se": 0.116}, "rms_displacement_along_one_axis_at_0_K_Å": {"Ba": 0.042, "In": 0.041, "Te": 0.043, "Se": 0.047}, "rms_displacement_by_axis_at_298_K_Å": {"Ba": {"c": 0.114, "perpendicular to c": 0.115}, "In": {"c": 0.095, "perpendicular to c": 0.121}, "Te": {"c": 0.117, "perpendicular to c": 0.123}, "Se": {"c": 0.113, "perpendicular to c": 0.117}}}, "structure": {"cell": {"a": 8.605, "c": 11.338}, "sites": [["Ba", "4e", 0, 0, 0.2867], ["Ba", "4g", 0.155, 0.655, 0], ["In", "4f", 0, 0.5, 0.345], ["Te", "4h", 0.1815, 0.6815, 0.5], ["Se", "2a", 0, 0, 0], ["Se", "8k", 0.3408, 0.8408, 0.1977]], "relaxed_in": "r²SCAN+rVV10", "starting_structure": "a calculated one from the Materials Project"}, "ground_state": {"method": "r²SCAN+rVV10", "program": "dft", "energy_above_hull_meV_per_atom": 0, "magnetic_order": "none"}, "notes_on_the_results": {"notes": ["The optical frequencies at Γ are without the shift of the longitudinal modes, which takes none above the highest.", "The zone's boundary is listed only where a wave doubles the cell. The softest mode there has 52% of its kinetic energy on Ba, 34% on Se and 12% on In, and moves the atoms mostly perpendicular to c.", "The remaining notes are on the crystal's structure and ground state.", "The ground state's band edges weren't searched for again with spin–orbit coupling, so its gap with that may be too wide."]}, "run_times": {"this_property": ["r²SCAN+rVV10 single point (26 atoms, 32 k-points): 52 s on 4 vCPUs (AMD EPYC).", "r²SCAN+rVV10 single point, 56 runs: from 30 s (26 atoms, 32 k-points) to 1.7 min (52 atoms, 16 k-points) on 16 vCPUs (AMD EPYC), summing to 61 min.", "r²SCAN DFPT permittivity and Born charges with their ground state (26 atoms, 36 k-points, further k-points of its own for the field's response): 73 s on 16 vCPUs (Intel Xeon).", "phonopy, phonon spectrum and thermal properties from given force constants (26 atoms): 2 s on 4 vCPUs (AMD EPYC).", "phonopy, phonon density of states from given force constants (26 atoms): 2 s on 4 vCPUs (AMD EPYC).", "phonopy, phonon dispersion from given force constants (26 atoms): 1 s on 4 vCPUs (AMD EPYC).", "Together these used 17 vCPU-hours."]}}